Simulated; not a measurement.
{"formula": "ErNi2B2C", "space_group": "I4/mmm", "property": "plasma frequency and Fermi velocity", "method": {"name": "r²SCAN", "program": "Our DFT code and BoltzTraP2 26.3.1", "known_error": "In our tests on 28 metals, its plasma frequencies missed the measured ones by 13% in the median and were mostly too high, most of all in the magnets Fe and FeSn, at 1.7 and 2.6 times the measured."}, "notes": ["BoltzTraP2 interpolated the bands from 712 irreducible k-points. The sums over the Fermi surface are at 300 K, without spin–orbit coupling. The plasma frequency is Drude's, unscreened. All electrons are taken to have one mean free path λ, which isn't calculated. Correlations that make electrons heavier are left out.", "The remaining notes are on the crystal's structure and ground state.", "Er is calculated as trivalent, with its 4f electrons held in the core, so their moment and levels are left out. Its PAW file is pslibrary's, regenerated with an added f projector that was set by agreement with VASP."], "structure": {"cell": {"a": 3.481, "c": 10.459}, "sites": [["Er", "2a", 0, 0, 0], ["Ni", "4d", 0, 0.5, 0.25], ["B", "4e", 0, 0, 0.3577], ["C", "2b", 0, 0, 0.5]], "relaxed_in": "r²SCAN", "starting_structure": "a calculated one from the Materials Project"}, "values": {"plasma_frequency_eV": 4.78, "rms_fermi_velocity_1e5_m_per_s": 3.99, "resistivity_times_mean_free_path_1e-16_ohm_m2": 9.82, "lowest_plasma_frequency_eV": 4.49, "highest_plasma_frequency_eV": 4.92, "resistivity_times_mean_free_path_along_best_axis_1e-16_ohm_m2": 9.42, "resistivity_times_mean_free_path_along_worst_axis_1e-16_ohm_m2": 10.7}, "ground_state": {"method": "r²SCAN", "program": "our DFT code", "energy_above_hull_meV_per_atom": 0, "magnetic_order_without_4f_moments": "none"}, "notes_on_the_results": {"notes": ["The plasma frequency is 4.92 eV in the ab plane and 4.49 along c, with a root mean square of 4.78. On their own k-mesh, these sums have 0.58 states per eV and atom at the Fermi level.", "The resistivity times λ is 9.42 × 10⁻¹⁶ Ω m² in the ab plane and 10.7 along c, with a harmonic mean of 9.82."]}, "run_times": {"this_property": ["Our DFT code, r²SCAN single point with band energies, 4 runs (6 atoms, 800 k-points): from 8 s (bands at 108 k-points) to 12 s (bands at 320 k-points) on 4 vCPUs (AMD EPYC), summing to 40 s.", "Our DFT code, r²SCAN single point with band energies (6 atoms, 800 k-points, bands at 712 k-points): 9 s on 16 vCPUs (AMD EPYC).", "BoltzTraP2, band interpolation and Boltzmann transport, 3 runs (6 atoms, 4 bands): from 5 s (108 irreducible k-points) to 9 s (712 irreducible k-points) on 4 vCPUs (AMD EPYC), summing to 21 s.", "Together these used 6.5 vCPU-minutes."]}}